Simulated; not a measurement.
{"formula": "Pb2SmAl3O8", "space_group": "Pn-3m", "property": "point defect", "of": {"defect": "Pb on Sm's site"}, "method": {"name": "r²SCAN supercell at one k-point, searched from several starting structures in PBEsol, corrected for its size, and set against HSE06's band edges", "program": "VASP 6.6.1, with our DFT code for the band edges and the permittivity, and pydefect 0.10.1 for the correction", "known_error": "This sort of defect wasn't checked systematically, but donors' levels deeper than 0.1 eV were 0.4 eV from measured ones on average, and anion vacancies' 0.6 eV, and localised holes were up to 0.8 eV too deep; formation energies were 0.5 eV off for Schottky and Frenkel pairs, nearly all in halides, and a like calculation of neutral oxygen vacancies was 0.8 eV off."}, "notes": ["Charges from +1 to −1 were calculated, in a supercell of 56 atoms whose images lie 9.5 Å apart. There, at one mean-value k-point, away from Γ, VASP relaxed eleven defect structures with PBEsol, and then, with r²SCAN, the best at each charge that the defect held. A relaxation stops, often at its first step in the second functional, once it is predicted to gain under 4 meV more in the first or 8 meV in the second, and that gain is counted. One that runs out of steps may have up to 50 meV left. The size correction (after Kumagai and Oba) uses a static permittivity of 14.6.", "The remaining notes are on the crystal's structure and ground state.", "Sm is calculated as trivalent, with its 4f electrons held in the core, so their moment and levels are left out. Its PAW file is pslibrary's, regenerated with an added f projector that was set by agreement with VASP.", "Sm's empty 4f level may really lie below the conduction band, and narrow the gap.", "The gap in r²SCAN is usually too narrow, unless a real 4f level lies inside it.", "With spin–orbit coupling a gap in r²SCAN is usually too narrow, so it needn't be nearer the real one than the gap without.", "The ground state's values with spin–orbit coupling are our DFT code's without it, plus the changes that VASP finds in r²SCAN, since our DFT code can't add it with our PAW files that hold 4f electrons in the core."], "caution": "Some of these results are doubtful; see the notes after them.", "structure": {"origin_choice": 2, "cell": {"a": 9.506}, "sites": [["Pb", "8e", 0.3832, 0.3832, 0.3832], ["Sm", "4b", 0, 0, 0], ["Al", "12f", 0.5, 0.25, 0.75], ["O", "8e", 0.1404, 0.1404, 0.1404], ["O", "24k", 0.0928, 0.0928, 0.7642]], "relaxed_in": "r²SCAN", "starting_structure": "a measured one from the Crystallography Open Database"}, "values": {"host_band_gap_eV": 4.07, "stable_charges": [1, 0, -1], "transition_levels": [{"charges": "+1/0", "above_valence_band_eV": null, "below_conduction_band_eV": null}, {"charges": "0/-1", "above_valence_band_eV": 1.73, "below_conduction_band_eV": 2.34, "kind": "hole localised at the defect"}], "formation_energy_with_fermi_level_at_valence_band_top_eV": {"+1": -0.46, "0": 0.72, "-1": 2.46}, "formation_energy_with_fermi_level_in_mid_gap_eV": 0.42, "growth_for_these_energies": {"favours_the_defect": "most", "chemical_potentials_from_elements_at_0_K_eV": {"Pb": -1.4, "Sm": -8.14}, "in_equilibrium_with": ["the phases into which the crystal would decompose, in its place", "O₂ gas at 1000 K and 1 bar", "solid Al₂O₃ from the Materials Project", "solid PbO from the Materials Project", "solid SmAlO₃ from the Materials Project"]}, "opposite_growth": {"chemical_potentials_from_elements_at_0_K_eV": {"Pb": 0.0, "Sm": -6.04}, "in_equilibrium_with": ["the phases into which the crystal would decompose, in its place", "elemental Pb", "solid Al₂O₃ from the Materials Project", "solid PbO from the Materials Project", "solid SmAlO₃ from the Materials Project"], "adds_to_formation_energy_eV": 0.7}, "unpaired_electrons_outside_4f_shells": {"+1": 0, "0": 1, "-1": 0}}, "ground_state": {"method": "r²SCAN", "program": "our DFT code", "energy_above_hull_meV_per_atom": 18, "magnetic_order_without_4f_moments": "none"}, "notes_on_the_results": {"notes": ["The perfect crystal gains by a distortion that a defect or a carrier set off in another calculation, so it is probably unstable at 0 K, and these numbers are for the undistorted form.", "Aligned by the mean electrostatic potential, HSE06's valence-band top lies 0.47 eV below r²SCAN's, and its conduction-band bottom 0.24 eV above r²SCAN's, whose gap is 3.37 eV with the supercell's settings. These values leave out spin–orbit coupling, which narrows the ground state's gap by 0.46 eV. The 4f electrons of Sm are held in the core, so any band edge, level or trapping that they would bring is left out. Unless it is said below, a deep level stays put while those edges move, so its depth changes by that edge's shift.", "The level (+1/0) isn't settled, since if the localised hole comes out too deep, it comes out too near the valence band. The crossing (+1/−1) doesn't depend on that, and lies 1.46 eV above the valence-band top. At the level (0/−1) the hole is localised on and around one Pb (one with 2 O neighbours). Its energy is taken from the orbital that it empties, in the distorted cell with that orbital filled, since r²SCAN would spread it out, and moves with the valence-band top from r²SCAN to HSE06. In our tests holes that spread this far over their neighbours came out 0.2 to 0.3 eV too deep in a cell of the usual size.", "At a charge of +1, it has 8 O at 2.07 to 2.59 Å, where Sm had 8 O at 2.31 to 2.57 Å. At a charge of −1, it has 8 O at 2.45 to 2.78 Å, where Sm had 8 O at 2.31 to 2.57 Å. At a charge of 0 the defect has the localised hole. 32% of its orbital is on one Pb, with 39% in all on two O nearby. The Pb's 2 bonds to O, of 2.45 to 2.47 Å, shorten by 0.19 Å.", "These energies put the crystal 18 meV per atom above its competing phases of other formulas, which is within the functional's error, so it is taken as level with them, which narrows the chemical potentials' range or fixes them.", "The following capture's numbers are only for information, and aren't settled, since the carrier is loosely trapped, and in GaN such a one's emission came out 0.8 eV too low. At a charge of 0 the defect can capture an electron from the conduction-band bottom, which frees 2.34 eV. The atoms then move, by 4.6 amu^½ Å in mass-weighted distance, and give 1.02 eV to phonons, so the emission peaks at 1.32 eV. Of that relaxation, 0.39 eV is the correction for the cell's size, mostly for the ions' polarisation beyond it. The motion and its forces are only those within the cell. By the forces that set off that motion, the phonons' mean energy is 57 meV, and so the Huang–Rhys factor is 18. That makes the band 0.57 eV wide at half its height in the cold, and 0.64 eV at 300 K. The two states' parabolas cross 0.43 eV up, which is the classical barrier to capture without light. Any error in HSE06's gap passes into these energies.", "By this method a hole also traps itself in the perfect crystal, by 0.58 eV, so no more than the rest of its depth binds it to the defect.", "These numbers aren't settled, and are only for information. Counted from the valence-band top, the runs put the level (+1/0) at 1.19 eV.", "O₂ is taken as no richer than at 1000 K and 1 bar, and all else is at 0 K. With the Fermi level less than 0.46 eV above the valence-band top, or less than 1.62 eV below the conduction-band bottom, its energy is below zero, so it would form until it had pushed the Fermi level back.", "The charge 0 is stable by only 0.27 eV, which is within this method's error, so it may not be stable at all. Only the nearest neighbours are listed, so longer bonds may be left out. In such a compound of Pb, HSE06's gap may be too wide as well as too narrow, and the levels' depths err with it. The edges' error also passes into the formation energies of charged states, and of those with a shallow or localised carrier.", "The remaining notes are on the crystal's structure and ground state.", "The ground state's band edges weren't searched for again with spin–orbit coupling, so its gap with that may be too wide."]}, "run_times": {"this_property": ["Our DFT code, r²SCAN single point (56 atoms, 3×3×3 k-mesh): 30 s on 4 vCPUs (Intel Xeon).", "Our DFT code, HSE06 single point with band energies (56 atoms, 2×2×2 k-mesh, bands at 1 k-point): 3.1 min on 32 vCPUs (Intel Xeon).", "Our DFT code, r²SCAN single point with band energies (56 atoms, 3×3×3 k-mesh, bands at 4 k-points): 13 s on 16 vCPUs (Intel Xeon).", "Our DFT code, r²SCAN DFPT Γ-point phonons, permittivity and Born charges with their ground state (56 atoms, 3×3×3 k-mesh): 25 min on 16 vCPUs (AMD EPYC).", "pydefect, finite-size charge corrections, 17 runs: 2 to 3 s each on 4 vCPUs (AMD EPYC), summing to 38 s.", "Its runs, timed or not, include those on the perfect crystal, and any on an element, but not those behind its hull of competing phases."]}}